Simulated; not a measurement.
{"formula": "Li4SeO5", "space_group": "C2/c", "property": "infrared spectrum", "method": {"name": "r²SCAN, from the harmonic vibrations at Γ and the Born charges", "program": "dft", "known_error": "In our tests of r²SCAN on 200 measured infrared and Raman lines of 41 crystals, half of the frequencies were within 1.6% and nine in ten within 7%, soft ones worst, but no intensity was compared with a measurement."}, "notes": ["By symmetry, the optical modes are 14Ag + 16Bg, seen in Raman spectra alone; and 13Au + 14Bu, seen in infrared spectra alone.", "Only a few kinds of bond are examined in naming a mode's motion, so it may also stretch others.", "The lines are at their harmonic, transverse frequencies. Stability away from Γ wasn't calculated. Intensities are areas, averaged over directions and for a mole of the formula as it's written. A relative one has the largest as 100, and is null where symmetry forbids the line. Brackets give the direction of the field that is absorbed. Only the main shares of the kinetic energy are given.", "The remaining notes are on the crystal's structure and ground state.", "The gap in r²SCAN is typically 20 to 30% too narrow, by our tests."], "caution": "Some of these results are doubtful; see the notes after them.", "structure": {"cell": {"a": 8.692, "b": 5.725, "c": 7.797, "beta": 98.22}, "sites": [["Li", "8f", 0.1063, 0.1717, 0.4432], ["Li", "8f", 0.1984, 0.3354, 0.1464], ["Se", "4e", 0, 0.6714, 0.25], ["O", "4e", 0, 0.3711, 0.25], ["O", "8f", 0.0889, 0.1785, 0.9265], ["O", "8f", 0.178, 0.3288, 0.6596]], "relaxed_in": "r²SCAN", "starting_structure": "a calculated one from the Materials Project"}, "values": {"infrared_active_lines": 27, "strongest_line_cm-1": 495, "its_intensity_km_per_mol": 782, "total_intensity_km_per_mol": 5070, "highest_polar_longitudinal_frequency_cm-1": 830, "lines": [{"frequency_cm-1": 122, "symmetry": "Bg", "relative_intensity": null, "raman_active": true, "kinetic_energy": "Se 50%, O 44%", "motion": "shifts SeO₅ groups"}, {"frequency_cm-1": 127, "symmetry": "Ag", "relative_intensity": null, "raman_active": true, "kinetic_energy": "Se 52%, O 39%", "motion": "shifts SeO₅ groups"}, {"frequency_cm-1": 173, "symmetry": "Bg", "relative_intensity": null, "raman_active": true, "kinetic_energy": "Se 55%, O 38%", "motion": "shifts SeO₅ groups"}, {"frequency_cm-1": 186, "symmetry": "Au (∥ b)", "relative_intensity": 0, "raman_active": false, "kinetic_energy": "O 63%, Li 37%", "motion": "turns SeO₅ groups"}, {"frequency_cm-1": 214, "symmetry": "Bu (⊥ b)", "relative_intensity": 1, "raman_active": false, "kinetic_energy": "O 72%, Li 27%"}, {"frequency_cm-1": 229, "symmetry": "Bu (⊥ b)", "relative_intensity": 68, "raman_active": false, "kinetic_energy": "Li 88%"}, {"frequency_cm-1": 242, "symmetry": "Au (∥ b)", "relative_intensity": 0, "raman_active": false, "kinetic_energy": "Li 81%, O 18%"}, {"frequency_cm-1": 251, "symmetry": "Bg", "relative_intensity": null, "raman_active": true, "kinetic_energy": "O 90%", "motion": "turns SeO₅ groups"}, {"frequency_cm-1": 254, "symmetry": "Ag", "relative_intensity": null, "raman_active": true, "kinetic_energy": "O 92%", "motion": "turns SeO₅ groups"}, {"frequency_cm-1": 261, "symmetry": "Bg", "relative_intensity": null, "raman_active": true, "kinetic_energy": "O 78%, Li 20%", "motion": "turns SeO₅ groups"}, {"frequency_cm-1": 262, "symmetry": "Bu (⊥ b)", "relative_intensity": 2, "raman_active": false, "kinetic_energy": "O 96%", "motion": "turns SeO₅ groups"}, {"frequency_cm-1": 282, "symmetry": "Ag", "relative_intensity": null, "raman_active": true, "kinetic_energy": "O 53%, Li 42%"}, {"frequency_cm-1": 289, "symmetry": "Bg", "relative_intensity": null, "raman_active": true, "kinetic_energy": "O 71%, Li 28%"}, {"frequency_cm-1": 305, "symmetry": "Ag", "relative_intensity": null, "raman_active": true, "kinetic_energy": "Li 71%, O 29%"}, {"frequency_cm-1": 309, "symmetry": "Bg", "relative_intensity": null, "raman_active": true, "kinetic_energy": "Li 69%, O 31%"}, {"frequency_cm-1": 310, "symmetry": "Au (∥ b)", "relative_intensity": 0, "raman_active": false, "kinetic_energy": "O 89%", "motion": "bends SeO₅ groups"}, {"frequency_cm-1": 330, "symmetry": "Bu (⊥ b)", "relative_intensity": 0, "raman_active": false, "kinetic_energy": "O 91%"}, {"frequency_cm-1": 346, "symmetry": "Au (∥ b)", "relative_intensity": 9, "raman_active": false, "kinetic_energy": "Li 72%, Se 17%"}, {"frequency_cm-1": 351, "symmetry": "Bg", "relative_intensity": null, "raman_active": true, "kinetic_energy": "Li 80%"}, {"frequency_cm-1": 356, "symmetry": "Bu (⊥ b)", "relative_intensity": 19, "raman_active": false, "kinetic_energy": "Li 66%, Se 20%"}, {"frequency_cm-1": 364, "symmetry": "Ag", "relative_intensity": null, "raman_active": true, "kinetic_energy": "Li 95%"}, {"frequency_cm-1": 381, "symmetry": "Bu (⊥ b)", "relative_intensity": 44, "raman_active": false, "kinetic_energy": "Li 55%, O 31%"}, {"frequency_cm-1": 386, "symmetry": "Au (∥ b)", "relative_intensity": 4, "raman_active": false, "kinetic_energy": "Li 75%, O 19%"}, {"frequency_cm-1": 394, "symmetry": "Bg", "relative_intensity": null, "raman_active": true, "kinetic_energy": "Li 58%, O 25%, Se 17%"}, {"frequency_cm-1": 406, "symmetry": "Ag", "relative_intensity": null, "raman_active": true, "kinetic_energy": "Li 60%, O 32%"}, {"frequency_cm-1": 408, "symmetry": "Ag", "relative_intensity": null, "raman_active": true, "kinetic_energy": "Li 82%, O 17%"}, {"frequency_cm-1": 410, "symmetry": "Bg", "relative_intensity": null, "raman_active": true, "kinetic_energy": "Li 75%, O 23%"}, {"frequency_cm-1": 422, "symmetry": "Bu (⊥ b)", "relative_intensity": 94, "raman_active": false, "kinetic_energy": "Li 65%, O 27%"}, {"frequency_cm-1": 427, "symmetry": "Bu (⊥ b)", "relative_intensity": 13, "raman_active": false, "kinetic_energy": "Li 76%, O 16%"}, {"frequency_cm-1": 437, "symmetry": "Au (∥ b)", "relative_intensity": 45, "raman_active": false, "kinetic_energy": "Li 72%, O 24%"}, {"frequency_cm-1": 468, "symmetry": "Bg", "relative_intensity": null, "raman_active": true, "kinetic_energy": "Li 82%, O 17%"}, {"frequency_cm-1": 470, "symmetry": "Au (∥ b)", "relative_intensity": 27, "raman_active": false, "kinetic_energy": "Li 62%, O 38%"}, {"frequency_cm-1": 476, "symmetry": "Ag", "relative_intensity": null, "raman_active": true, "kinetic_energy": "Li 79%, O 20%"}, {"frequency_cm-1": 495, "symmetry": "Bu (⊥ b)", "relative_intensity": 100, "raman_active": false, "kinetic_energy": "Li 68%, O 31%"}, {"frequency_cm-1": 498, "symmetry": "Bg", "relative_intensity": null, "raman_active": true, "kinetic_energy": "Li 79%, O 20%"}, {"frequency_cm-1": 509, "symmetry": "Ag", "relative_intensity": null, "raman_active": true, "kinetic_energy": "Li 75%, O 23%"}, {"frequency_cm-1": 511, "symmetry": "Bu (⊥ b)", "relative_intensity": 26, "raman_active": false, "kinetic_energy": "O 44%, Li 43%", "motion": "bends SeO₅ groups"}, {"frequency_cm-1": 516, "symmetry": "Au (∥ b)", "relative_intensity": 31, "raman_active": false, "kinetic_energy": "Li 59%, O 40%"}, {"frequency_cm-1": 533, "symmetry": "Au (∥ b)", "relative_intensity": 19, "raman_active": false, "kinetic_energy": "O 72%, Li 25%"}, {"frequency_cm-1": 541, "symmetry": "Ag", "relative_intensity": null, "raman_active": true, "kinetic_energy": "O 53%, Li 39%", "motion": "bends SeO₅ groups"}, {"frequency_cm-1": 545, "symmetry": "Bg", "relative_intensity": null, "raman_active": true, "kinetic_energy": "O 73%, Li 21%", "motion": "bends SeO₅ groups"}, {"frequency_cm-1": 546, "symmetry": "Au (∥ b)", "relative_intensity": 1, "raman_active": false, "kinetic_energy": "O 56%, Li 37%"}, {"frequency_cm-1": 550, "symmetry": "Ag", "relative_intensity": null, "raman_active": true, "kinetic_energy": "O 78%, Li 20%", "motion": "bends SeO₅ groups"}, {"frequency_cm-1": 555, "symmetry": "Bu (⊥ b)", "relative_intensity": 4, "raman_active": false, "kinetic_energy": "O 94%", "motion": "bends SeO₅ groups"}, {"frequency_cm-1": 562, "symmetry": "Bg", "relative_intensity": null, "raman_active": true, "kinetic_energy": "O 61%, Li 34%", "motion": "bends SeO₅ groups"}, {"frequency_cm-1": 575, "symmetry": "Bu (⊥ b)", "relative_intensity": 6, "raman_active": false, "kinetic_energy": "Li 60%, O 21%, Se 18%"}, {"frequency_cm-1": 590, "symmetry": "Au (∥ b)", "relative_intensity": 0, "raman_active": false, "kinetic_energy": "O 58%, Li 41%"}, {"frequency_cm-1": 592, "symmetry": "Bg", "relative_intensity": null, "raman_active": true, "kinetic_energy": "O 63%, Li 27%", "motion": "bends SeO₅ groups"}, {"frequency_cm-1": 603, "symmetry": "Ag", "relative_intensity": null, "raman_active": true, "kinetic_energy": "O 84%, Li 16%", "motion": "stretches Se–O antisymmetrically"}, {"frequency_cm-1": 628, "symmetry": "Bu (⊥ b)", "relative_intensity": 30, "raman_active": false, "kinetic_energy": "O 91%", "motion": "stretches Se–O antisymmetrically"}, {"frequency_cm-1": 660, "symmetry": "Bg", "relative_intensity": null, "raman_active": true, "kinetic_energy": "O 81%", "motion": "stretches Se–O antisymmetrically"}, {"frequency_cm-1": 725, "symmetry": "Ag", "relative_intensity": null, "raman_active": true, "kinetic_energy": "O 80%, Se 16%", "motion": "stretches Se–O antisymmetrically"}, {"frequency_cm-1": 731, "symmetry": "Bu (⊥ b)", "relative_intensity": 55, "raman_active": false, "kinetic_energy": "O 79%, Se 19%", "motion": "stretches Se–O antisymmetrically"}, {"frequency_cm-1": 738, "symmetry": "Au (∥ b)", "relative_intensity": 31, "raman_active": false, "kinetic_energy": "O 82%", "motion": "stretches Se–O"}, {"frequency_cm-1": 750, "symmetry": "Ag", "relative_intensity": null, "raman_active": true, "kinetic_energy": "O 94%", "motion": "stretches Se–O"}, {"frequency_cm-1": 762, "symmetry": "Au (∥ b)", "relative_intensity": 17, "raman_active": false, "kinetic_energy": "O 85%", "motion": "stretches Se–O"}, {"frequency_cm-1": 796, "symmetry": "Bg", "relative_intensity": null, "raman_active": true, "kinetic_energy": "O 74%, Se 23%", "motion": "stretches Se–O antisymmetrically"}]}, "ground_state": {"method": "r²SCAN", "program": "dft", "energy_above_hull_meV_per_atom": 0, "magnetic_order": "none"}, "notes_on_the_results": {"notes": ["The second strongest line, at 422 cm⁻¹, is 94% as strong as the strongest, so a small error could make them change places.", "The Born charges, as means over directions and each element's atoms, are 1.06 for Li, 3.78 for Se and −1.60 for O. A line's dipole needn't follow from the mean Born charges, since their principal values run from 0.68 to 1.31 for Li, from 3.20 to 4.72 for Se and from −2.39 to −1.13 for O.", "The remaining notes are on the crystal's structure and ground state.", "Learned potentials relaxed some other structures of this formula and put them higher, and DFT didn't calculate them, so one may still be lower."]}, "run_times": {"this_property": ["r²SCAN DFPT Γ-point phonons, permittivity and Born charges with their ground state (20 atoms, 48 k-points, further k-points of its own for the field's response): 25 s on 16 vCPUs (AMD EPYC)."]}}